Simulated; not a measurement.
{"property": "adsorption energy", "adsorbate": "acetone", "adsorbate_name": "acetone", "adsorbate_formula": "C3H6O", "surface": "bare monoclinic ZrO₂(-111)", "series": ["Adsorption of acetone on bare oxides, changing the oxide"], "definition": "The energy of the slab with one adsorbate, less those of the relaxed clean slab and the free adsorbate, so that a negative one means binding. It has no zero-point, thermal or spin–orbit term.", "method": "Plane-wave PAW DFT, with a dipole correction and Gaussian smearing of 0.01 eV, extrapolated to none. r²SCAN+rVV10 relaxed the slabs at a cutoff of 570 eV with the Γ point. rev-vdW-DF2, RPBE-D3, HSE06-D3 and ωB97M-V are self-consistent single points on those structures, at 510 eV (570 for ωB97M-V). D3 is the dftd3 library's, with zero damping for RPBE and Becke–Johnson damping for HSE06. The free adsorbate is in a box, at Γ, relaxed from a conformer that the learned potential OrbMol chose. The DFT code's cutoffs are the middle of a smooth edge, and its single points have its search for lower electronic states. The slab's runs have no spin, and that with the adsorbate was tested for a magnetic state.", "slab": "The slab was cut from the bulk crystal, with 3 trilayers, of which the lowest is held. Its back is bare and relaxed. Its cell has 72 O and 36 Zr, and one adsorbate on one side, which is 0.75 per nm².", "search": "The learned potential PET-MAD with D3 and another learned potential proposed poses from 240 starts and 48 further moves. DFT took a few steps in 10 trials, and went on to relax 3. The search was for the whole molecule, and didn't look for its reactions, whose products may lie much lower. Starts were put in contact, so a barrier may lie between the gas and a structure here.", "known_errors": "Against 25 measured energies of small molecules on bare MgO, TiO₂ and ZnO, r²SCAN+rVV10 passed our check. It missed them by 0.12 eV on average (20% of their mean), always binding too strongly, and changes between like cases by 0.08 eV (23%). The other methods' errors in the energies were 9% in rev-vdW-DF2, 17% in RPBE-D3, 24% in HSE06-D3 and 19% in ωB97M-V. In 76 adsorptions of molecules on silicon and, less often, its oxide and nitride, mostly weak ones, the mean differences from our values corrected to CCSD(T) were 8% (0.05 eV) for r²SCAN+rVV10, 10% for rev-vdW-DF2, 12% for ωB97M-V, 15% for RPBE-D3 and 17% for HSE06-D3. In 70 random cases, two searches that were at least as thorough as this one differed by over 0.05 eV in five (by up to 1.2 eV, or about 50%), and in a sixth only one of them found a minimum with the molecule whole. So a lower structure is missed in a few per cent or more. In 25 cases, 1.3 to 2 times the area moved the energy by 0.02 eV on average (1%), and 0.19 at most. In 27 cases on nine crystalline faces, a slab half as thick again moved it by 0.01 eV on average (1%) and 0.08 at most, but on rutile TiO₂(110) the thickness moved it by up to 0.3 eV (12%).", "adsorption_energy_eV": {"r²SCAN+rVV10": -1.64, "rev-vdW-DF2": -1.39, "RPBE-D3": -1.13, "HSE06-D3": -1.79, "ωB97M-V": -1.69}, "agreement": "The 5 functionals agree on the sign. They span 0.66 eV, or 40% of r²SCAN+rVV10's value.", "in_r²SCAN+rVV10": {"geometry": {"about": "A bond here is a distance within 0.4 Å of the sum of two covalent radii, or 0.3 Å with H.", "binding": "Its O is bonded to 1 Zr of the surface; 1 of its C is bonded to 1 O of the surface. Within the slab 1 Zr–O bond opened.", "bonds_to_the_surface": {"adsorbate O (which had bonds to 1 C) to surface Zr (which had bonds to 6 O)": {"ang": [1.98], "bond_index_ICOBI": [0.88]}, "adsorbate C (which had bonds to 2 C and 1 O) to surface O (which had bonds to 3 Zr)": {"ang": [1.46], "bond_index_ICOBI": [0.86]}}, "height_of_its_lowest_O_over_the_outermost_O_ang": 0.68, "its_most_changed_bonds_free_and_adsorbed_ang": {"C–O": [[1.21, 1.376]], "C–C": [[1.509, 1.524], [1.509, 1.518]]}, "angles_free_and_adsorbed_deg": {"at its bonded C": [[116.2, 121.9, 121.9], [110.4, 111.4, 111.4]]}, "largest_move_in_the_slab_but_for_H_ang": {"O": 1.05}, "shortest_distance_to_its_periodic_images_ang": 8.22}, "parts_of_the_energy_eV": {"straining_the_slab": 1.6, "straining_the_adsorbate": 1.93, "joining_the_two_in_those_shapes": -5.17}, "rVV10's_term_within_the_whole_eV": -0.34, "bader_charges_e": {"net_on_the_adsorbate's_atoms": -0.1, "at_its_closest_bonds_before_and_after": {"adsorbate O (which had bonds to 1 C)": [-1.19, -1.24], "surface Zr (which had bonds to 6 O)": [2.65, 2.65], "adsorbate C (which had bonds to 2 C and 1 O)": [1.08, 1.05], "surface O (which had bonds to 3 Zr)": [-1.36, -1.25]}}, "dipole_of_the_free_adsorbate_debye": 3.07, "shift_of_the_vacuum_level_on_adsorption_eV": -0.19, "other_relaxed_structures": [{"binding": "Its O is bonded to 1 Zr of the surface; 1 of its C is bonded to 1 O of the surface.", "closest_bonds": ["adsorbate O (which had bonds to 1 C) to surface Zr (which had bonds to 6 O), 2.02 Å", "adsorbate C (which had bonds to 2 C and 1 O) to surface O (which had bonds to 2 Zr), 1.45 Å"], "energy_from_the_same_zero_eV": -1.5}, {"binding": "Its O is bonded to 1 Zr of the surface.", "closest_bonds": ["adsorbate O (which had bonds to 1 C) to surface Zr (which had bonds to 6 O), 2.35 Å"], "energy_from_the_same_zero_eV": -1.35}], "structure": {"about": "In Å, from the slab's nearest atom, with z along the outward normal.", "cell_ang": [[11.97, 0.0, 0.0], [-4.981, 11.115, 0.0], [0.0, 0.0, 30.0]], "adsorbate": ["C -1.26 -1.30 1.59", "C 0.14 -0.94 1.12", "C 0.95 -0.27 2.22", "O 0.78 -2.05 0.62", "H -1.19 -1.98 2.44", "H -1.80 -0.40 1.91", "H -1.83 -1.83 0.83", "H 1.00 -0.95 3.08", "H 0.47 0.65 2.53", "H 1.96 -0.07 1.87"], "nearest_atoms_of_the_slab": ["O 0.00 0.00 0.00", "Zr 1.06 -3.07 -1.05", "O 3.07 0.23 -0.07", "O -3.21 -3.47 -0.05", "O -3.48 -0.87 -0.93", "Zr -1.60 -0.31 -1.42", "O -0.92 -2.29 -1.81", "O 3.04 -2.33 -1.26", "O -0.24 -4.62 -0.50", "Zr 1.60 1.25 -0.94", "Zr -2.09 -4.30 -1.46", "O 2.29 -4.73 -0.90", "Zr -4.74 -2.58 -0.96", "O -2.71 1.46 -1.33", "O 0.46 3.09 -0.51"]}}, "orbital_levels_from_the_vacuum_eV": {"about": "A thin slab's edges differ from a thick crystal's, and may be those of either face. An empty level within 1.2 eV of the vacuum is left out.", "r²SCAN+rVV10": {"clean_slab_over_the_whole_zone": {"highest_filled": -6.85, "lowest_empty": -2.74}, "free_adsorbate": {"highest_filled": -5.9, "lowest_empty": -1.28}, "with_the_adsorbate_on_the_mesh": {"highest_filled": -6.6, "lowest_empty": -2.54, "shares_of_those_on_the_adsorbate": [0.73, 0.0]}}, "HSE06": {"clean_slab_over_the_whole_zone": {"highest_filled": -7.54, "lowest_empty": -2.34}, "free_adsorbate": {"highest_filled": -6.85}, "with_the_adsorbate_on_the_mesh": {"highest_filled": -7.33, "lowest_empty": -2.17, "shares_of_those_on_the_adsorbate": [0.72, 0.0]}}}, "runs_below": "They are those on the slab with its adsorbate, and any that ran out of memory. The references' had like inputs, and are left out with their warnings. The first steps were stopped after six on purpose, which the DFT code can call a failure.", "run_times": ["relaxations with a learned potential, and not DFT (118 atoms): 38 s on one shared H100.", "search for poses with the learned potential PET-MAD-S 1.6.0 and D3 (118 atoms): 1,342 s on 16 vCPUs (AMD EPYC).", "r²SCAN+rVV10 first steps from several poses in the DFT code, 3 runs (118 atoms): 191 to 601 s each on 8 vCPUs (AMD EPYC, Intel Xeon).", "r²SCAN+rVV10 relaxation, 2 runs (118 atoms): 78 to 158 s each on 8 vCPUs (AMD EPYC).", "r²SCAN+rVV10 single point, 3 runs (118 atoms): 275 to 633 s each on 8 vCPUs (AMD EPYC, Intel Xeon).", "rev-vdW-DF2 and RPBE single points (118 atoms): 58 s on 8 vCPUs (AMD EPYC).", "HSE06 single point (118 atoms): 994 s on 8 vCPUs (Intel Xeon).", "run in the DFT code that needed more memory: 1,054 s on 8 vCPUs (Intel Xeon).", "ωB97M-V single point (118 atoms): 1,288 s on 16 vCPUs (Intel Xeon)."]}